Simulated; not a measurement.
{"formula": "AlPS4", "space_group": "P-42c", "property": "point defect", "of": {"defect": "S on Al's site"}, "method": {"name": "r²SCAN+rVV10 supercell at one k-point, searched from several starting structures in PBEsol, corrected for its size, and set against HSE06's band edges", "program": "VASP 6.6.1, with our DFT code for the band edges and the permittivity, and pydefect 0.10.1 for the correction", "known_error": "This sort of defect wasn't checked systematically, but donors' levels deeper than 0.1 eV were 0.4 eV from measured ones on average, and anion vacancies' 0.6 eV, and localised holes were up to 0.8 eV too deep; formation energies were 0.5 eV off for Schottky and Frenkel pairs, nearly all in halides, and a like calculation of neutral oxygen vacancies was 0.8 eV off."}, "notes": ["Charges from +3 to −1 were calculated, in a supercell of 48 atoms whose images lie 11.4 Å apart. There, at one mean-value k-point, away from Γ, VASP relaxed 14 defect structures with PBEsol, and then, with r²SCAN+rVV10, the best at each charge that the defect held. A relaxation stops, often at its first step in the second functional, once it is predicted to gain under 4 meV more in the first or 8 meV in the second, and that gain is counted. One that runs out of steps may have up to 50 meV left. The size correction (after Kumagai and Oba) uses a static permittivity of 4.8 to 5.8 by axis.", "The remaining notes are on the crystal's structure and ground state.", "The gap in r²SCAN+rVV10 is typically 20 to 30% too narrow, by our tests."], "caution": "Some of these results are doubtful; see the notes after them.", "values": {"host_band_gap_eV": 3.73, "stable_charges": [1, 0, -1], "transition_levels": [{"charges": "+1/0", "above_valence_band_eV": null, "below_conduction_band_eV": null}, {"charges": "0/-1", "above_valence_band_eV": 1.51, "below_conduction_band_eV": 2.22, "kind": "hole localised at the defect"}], "formation_energy_with_fermi_level_at_valence_band_top_eV": {"+1": 0.9, "0": 1.43, "-1": 2.93}, "formation_energy_with_fermi_level_in_mid_gap_eV": 1.07, "growth_for_these_energies": {"favours_the_defect": "most", "chemical_potentials_from_elements_at_0_K_eV": {"S": 0.0, "Al": -3.34}, "in_equilibrium_with": ["elemental S", "solid P₂S₇ from the Materials Project"]}, "opposite_growth": {"chemical_potentials_from_elements_at_0_K_eV": {"S": -0.24, "Al": -2.79}, "in_equilibrium_with": ["solid Al₂S₃ from the Materials Project", "solid Al₄(P₂S₆)₃ from the Materials Project"], "adds_to_formation_energy_eV": 0.79}, "unpaired_electrons": {"+1": 0, "0": 1, "-1": 0}, "capture_of_a_carrier": {"charge_before": 0, "captures": "electron", "zero_phonon_line_eV": 2.22, "relaxation_energy_eV": 0.32, "mean_phonon_energy_meV": 48, "huang_rhys_factor": 6.6, "classical_barrier_to_nonradiative_capture_eV": 2.86, "emission_peak_if_radiative_eV": 1.9, "emission_width_at_300_K_eV": 0.34}}, "structure": {"cell": {"a": 5.678, "c": 8.967}, "sites": [["Al", "2a", 0, 0, 0.25], ["P", "2b", 0.5, 0, 0.25], ["S", "8n", 0.2042, 0.2764, 0.6235]], "relaxed_in": "r²SCAN+rVV10", "starting_structure": "a calculated one from the Materials Project"}, "ground_state": {"method": "r²SCAN+rVV10", "program": "our DFT code", "energy_above_hull_meV_per_atom": 0, "magnetic_order": "none"}, "notes_on_the_results": {"notes": ["Aligned by the mean electrostatic potential, HSE06's valence-band top lies 0.45 eV below r²SCAN+rVV10's, and its conduction-band bottom 0.34 eV above r²SCAN+rVV10's, whose gap is 2.94 eV with the supercell's settings. Unless it is said below, a deep level stays put while those edges move, so its depth changes by that edge's shift.", "The level (+1/0) isn't settled, since if the localised hole comes out too deep, it comes out too near the valence band. The crossing (+1/−1) doesn't depend on that, and lies 1.01 eV above the valence-band top. At the level (0/−1) the hole is localised on and around one S (one with 1 P neighbour). Its energy is taken from the orbital that it empties, in the distorted cell with that orbital filled, since r²SCAN would spread it out, and moves with the valence-band top from r²SCAN to HSE06.", "At a charge of +1, it has 4 S at 2.11 to 2.41 Å, where Al had 4 S at 2.26 Å, and lies 0.8 Å off the site, and 2 S atoms have moved 0.7 to 0.8 Å towards the defect's site. At a charge of −1, it has 2 S at 2.01 to 2.15 Å, where Al had 4 S at 2.26 Å (of which 2 S are now 2.92 to 3.39 Å away), and lies 1.2 Å off the site, and 2 S atoms have moved 0.8 to 0.9 Å off their sites. At a charge of 0 the defect has the localised hole. 38% of its orbital is on one S, with 41% in all on two more S nearby. The first S's bond to P, of 2.09 Å, lengthens by 0.13 Å.", "At a charge of 0 the defect can capture an electron from the conduction-band bottom, which frees 2.22 eV. The atoms then move, by 2.5 amu^½ Å in mass-weighted distance, and give 0.32 eV to phonons, so the emission peaks at 1.90 eV. Of that relaxation, 0.09 eV is the correction for the cell's size, mostly for the ions' polarisation beyond it. The motion and its forces are only those within the cell. By the forces that set off that motion, the phonons' mean energy is 48 meV, and so the Huang–Rhys factor is 6.6. That makes the band 0.29 eV wide at half its height in the cold, and 0.34 eV at 300 K. The two states' parabolas cross 2.9 eV up, which is the classical barrier to capture without light. Any error in HSE06's gap passes into these energies. Stiff modes rule the phonons' mean energy, so the Huang–Rhys factor is a lower bound. The electron is taken from its band's edge, though by this method it first traps itself in this crystal, by 0.35 eV, which would lower the zero-phonon line by as much. In our tests in GaN, this method's emission peaks were 0.15 to 0.9 eV too low.", "These numbers aren't settled, and are only for information. Counted from the valence-band top, the runs put the level (+1/0) at 0.52 eV.", "With the Fermi level less than 0.79 eV below the conduction-band bottom its energy is below zero, so it would form until it had pushed the Fermi level back.", "Only the nearest neighbours are listed, so longer bonds may be left out. HSE06 often makes so wide a gap too narrow, by a few tenths of an eV or, in the widest, by over 2 eV, so levels may lie further from one edge or both than is given, and one just inside the true gap may be missed. The edges' error also passes into the formation energies of charged states, and of those with a shallow or localised carrier."]}, "run_times": {"this_property": ["Our DFT code, r²SCAN single point, 2 runs (12 atoms): 7 s (36 k-points) and 13 s (150 k-points) on 4 vCPUs (AMD EPYC).", "Our DFT code, r²SCAN single point with band energies, 4 runs (12 atoms): from 8 s (64 k-points, bands at 4 k-points) to 15 s (36 k-points, bands at 44 k-points) on 4 vCPUs (AMD EPYC), summing to 43 s.", "Our DFT code, HSE06 single point with band energies (12 atoms, 32 k-points, bands at 2 k-points): 41 s on 16 vCPUs (AMD EPYC).", "Our DFT code, r²SCAN DFPT Γ-point phonons, permittivity and Born charges with their ground state (12 atoms, 36 k-points, further k-points of its own for the field's response): 16 s on 16 vCPUs (AMD EPYC).", "pydefect, finite-size charge corrections, 22 runs: 2 to 4 s each on 4 vCPUs (Intel Xeon), summing to 73 s.", "Its runs, timed or not, include those on the perfect crystal, and any on an element, but not those behind its hull of competing phases."]}}